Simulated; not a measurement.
{"formula": "Sc4Pd5In", "space_group": "P4/mmm", "property": "relaxed structure and formation energy", "method": {"name": "r²SCAN", "program": "dft", "known_error": "On alloys and other crystals with few anions or none in our tests, it missed measured formation enthalpies by 0.05 eV per atom and volumes by 1.5% on average. Its competing phases and elements may have used any of our builds. Put on one zero, their energies agreed within 0.13 meV per atom in nine of ten, but about one magnetic run in fifty ended in another state."}, "notes": ["A learned potential took the relaxation's first steps, and DFT finished it. No distortion of lower symmetry was looked for, except any that an order of spins or orbitals brings, so the crystal may be unstable against one.", "The hull is built from a list of measured and predicted phases of these elements, in the same method. Most of those were relaxed by a learned potential and then loosely by DFT, which in a few left the potential's cell as it was.", "In our tests the cohesive energies of 22 transition metals missed by 0.4 eV per atom on average, and a compound carries its elements' errors in proportion.", "The states at the Fermi level are averaged over about 0.1 eV.", "A label such as Sc1 counts that element's sites, in the structure's order.", "The formation energy is relative to hcp Sc (ferromagnetic in r²SCAN, unlike the real metal; the moments lower that metal by about 40 meV per Sc atom), fcc Pd (ferromagnetic in r²SCAN, unlike the real metal; the moments lower that metal by about 10 meV per Pd atom) and tetragonal In.", "Our list of phases has no other structure of this formula, so none was compared."], "structure": {"cell": {"a": 3.302, "c": 16.308}, "sites": [["Sc", "2g", 0, 0, 0.1011], ["Sc", "2g", 0, 0, 0.3024], ["Pd", "1c", 0.5, 0.5, 0], ["Pd", "2h", 0.5, 0.5, 0.2022], ["Pd", "2h", 0.5, 0.5, 0.399], ["In", "1b", 0, 0, 0.5]], "relaxed_in": "r²SCAN", "before_relaxation": {"source": "a calculated one from the Alexandria database", "space_group": "P4/mmm", "cell": {"a": 3.298, "c": 16.668}, "sites": [["Sc", "2g", 0, 0, 0.1012], ["Sc", "2g", 0, 0, 0.3038], ["Pd", "1c", 0.5, 0.5, 0], ["Pd", "2h", 0.5, 0.5, 0.202], ["Pd", "2h", 0.5, 0.5, 0.3971], ["In", "1b", 0, 0, 0.5]]}}, "values": {"formation_energy_eV_per_atom": -0.858, "energy_above_hull_meV_per_atom": 40, "cohesive_energy_eV_per_atom": 4.76, "band_gap_eV": 0.0, "states_at_fermi_level_per_eV_per_atom": 0.55, "unenhanced_sommerfeld_coefficient_mJ_per_K2_per_mol_of_atoms": 1.29, "density_g_per_cm3": 7.72, "volume_Å3_per_atom": 17.78, "magnetic_order": "none", "dimensions_of_bonding": 3, "is_polar": false, "nearest_neighbours_Å": {"Sc–Pd": 2.82, "Pd–In": 2.86}, "neighbours": {"Sc1": "8 Pd at 2.86 Å and 6 Sc (1 at 3.28 and 5 at 3.30 Å)", "Sc2": "8 Pd (4 at 2.82 and 4 at 2.85 Å), 1 In at 3.22 Å and 5 Sc (1 at 3.28 and 4 at 3.30 Å)", "Pd1": "8 Sc at 2.86 Å and 6 Pd at 3.30 Å", "Pd2": "8 Sc (4 at 2.85 and 4 at 2.86 Å) and 6 Pd (1 at 3.21 and 5 at 3.30 Å)", "Pd3": "4 Sc at 2.82 Å, 4 In at 2.86 Å and 6 Pd (1 at 3.21, 1 at 3.29 and 4 at 3.30 Å)", "In": "8 Pd at 2.86 Å, 2 Sc at 3.22 Å and 4 In at 3.30 Å"}, "lowest_mixture_of_other_formulas": [{"formula": "ScPd", "space_group": "Pm-3m", "share_of_atoms": 0.6, "formation_energy_eV_per_atom": -0.908, "structure_is_from": "the Materials Project"}, {"formula": "ScPd2In", "space_group": "Fm-3m", "share_of_atoms": 0.4, "formation_energy_eV_per_atom": -0.882, "structure_is_from": "the Materials Project"}], "energy_above_that_mixture_meV_per_atom": 40}, "notes_on_the_results": {"notes": ["No lower state came from starting with parallel spins."]}, "run_times": {"relaxation_and_ground_state": ["The learned potential PET-MAD, first guess at the structure, which DFT may not use (10 atoms): 15 s on 4 vCPUs (Intel Xeon).", "r²SCAN single point, 5 runs (10 atoms): from 15 s (256 k-points, light settings) to 28 s (256 k-points, spin-polarised, light settings) on 4 vCPUs (Intel Xeon), summing to 1.9 min.", "r²SCAN relaxation (10 atoms, 256 k-points, 5 steps): 19 s on 16 vCPUs (Intel Xeon).", "r²SCAN single point with band energies (10 atoms, 288 k-points, bands at 141 k-points): 8 s on 16 vCPUs (AMD EPYC).", "Together these used 16 vCPU-minutes."]}}